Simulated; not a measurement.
{"formula": "Y2CoRuZn", "space_group": "Imm2", "property": "altermagnetism and spin splitting", "method": {"name": "r²SCAN", "program": "dft", "known_error": "Its classing of a given order agreed with a second analysis for all 137 antiferromagnets in our tests, so it is as sure as the calculated order and structure."}, "notes": ["The remaining notes are on the crystal's structure and ground state.", "r²SCAN puts the magnetic metals Cr, Fe and Co too low in energy beside many of their compounds, so one that has been made can seem unstable, most of all where that element is among its competing phases.", "r²SCAN can give a metal moments that are too large, or that the real one lacks, and can choose the wrong order."], "caution": "The crystal's structure or ground state is in some doubt; see the notes after the results.", "structure": {"cell": {"a": 4.326, "b": 8.532, "c": 5.238}, "sites": [["Y", "4d", 0, 0.3033, 0], ["Co", "2a", 0, 0, 0.2501], ["Ru", "2a", 0, 0, 0.7217], ["Zn", "2b", 0, 0.5, 0.4997]], "relaxed_in": "r²SCAN", "starting_structure": "a calculated one from the Open Quantum Materials Database"}, "values": {"is_altermagnet": false, "largest_spin_moment_within_a_sphere_μB": 1.52}, "ground_state": {"method": "r²SCAN", "program": "dft", "energy_above_hull_meV_per_atom": 42, "magnetic_order": "antiferromagnetic", "kind_of_order_is_decided_in_this_method": false}, "notes_on_the_results": {"notes": ["In the calculated order, spins are parallel out to 5.24 Å, and opposed in all of the Co–Co pairs at 5.45 Å and in none at 6.79 Å. The real crystal's pattern can be another.", "It isn't an altermagnet, since a translation takes one spin's atoms to the other's, which makes the two spins' bands the same at every k-point. None of the orders that were searched is one.", "The remaining notes are on the crystal's structure and ground state.", "The magnetic order is undecided, since the lowest states are too close to rank with confidence.", "A non-collinear magnetic order, of which none was calculated, is likely to be lower."]}}